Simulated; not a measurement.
{"step": "Ru(CH2CHCH2)2(cod)* → Ru(CH2CHCH2)(CH2CCH2)(cod)* + H*", "covered_by": "O*, 12 in the cell, or 7.5 a nm²", "abbreviations": {"cod": "1,5-cyclooctadiene, C8H12"}, "face": "Ru(0001)", "about": "Part of a network of reactions for the thermal atomic layer deposition of Ru on itself. The slab was cut from the crystal at rev-vdW-DF2's lattice (a = 2.711, c = 4.276 Å), and is 6.4 Å thick, with its lowest 50% of atoms held. In rev-vdW-DF2's tests of this slab with Cl, CO and an adatom, a finer k-mesh than the energies' moved an energy of adsorption by up to 0.01 eV (0.5%), a wider cell (where the site was the same) by 0.01 eV (0.6%), and more held layers by 0.07 eV (3.3%), where the percentages are of those energies' mean size.", "method": "Plane-wave PAW DFT in our DFT code. rev-vdW-DF2 made the structures and vibrations, from starts that learned potentials proposed, and r²SCAN+rVV10, optB88-vdW and RPBE are single points on those structures. optB88-vdW is close kin to rev-vdW-DF2, so their agreement shows little. RPBE has no dispersion, so it binds large fragments too weakly, to the slab and to each other. A star marks what is adsorbed. Energies are electronic, with no zero-point energy unless they say so. PET-MAD ran with D3 dispersion. The slab is Ru100, with its lowest 50 atoms held, in a cell of 1.59 nm² by 27.5 Å, with a dipole correction. Its k-mesh is 2×2 shifted for structures and 3×3 shifted for energies, which are extrapolated from a Gaussian smearing of 0.2 eV. Each energy had a search for lower electronic states. rev-vdW-DF2's also tested for a magnet, and the other methods have spin only where it found one. In a bond or a structure the slab's atoms are marked (s) and the layer's (l), and z is from the slab's highest atom under the layer alone. Atoms count as bonded within 1.22 times the sum of their covalent radii plus 0.1 Å, and hollows of different stacking aren't told apart. Wavenumbers are with the slab held still, so by the reduced mass the stretch of a bond to one of its atoms is too low, by up to about half where that atom is much the lighter. The layer is held still too, so the stretch of a heavy atom's bond to one of its light atoms can be several times too low. The layer's copies are spectators, and whatever the equation names is added to them. Every structure has that same count, which stay whole on the slab but are arranged anew, and its energy is taken against the layer alone, as its own search arranged it, which needn't be the lowest way. What is added can squeeze the spectators into the rest of a small cell, which can cost more than on a wide face at this coverage. Only a metal atom that is added, bare or in a complex, may bond to spectators, and not if one of its ligands is their like. Any other bond to one counts as another species, and so as another step. Whether such a layer would form, or last at a process's temperature, isn't tested here. Each reactant and product is at its lowest found, in a cell of its own with the whole layer. But Ru(CH2CHCH2)2(cod)* was sought by landing the free molecule, so a lower form may lie behind a barrier. A path may pass through such a form, and the values still count from the given one.", "the_layer_alone_in_rev-vdW-DF2": {"copies_by_their_bonds": {"O to 3 Ru": 12}}, "search": "The learned potential PET-MAD began 18 scans and 40 guesses with the bonds half made, tried tops in 80 further arrangements of the spectators, and refined the lowest. DFT tried 3 of its lowest paths, and a lower one may exist. Moves between sites, of the spectators too, are taken to be faster than the step.", "known_errors": ["Against 15 barriers of small molecules on Ru, Rh, Ir and NiAl, derived from measurements (three are those of functionals that match molecular beams, one of them RPBE), the mean absolute error was 0.41 eV (46% of the mean size) in rev-vdW-DF2, 0.50 (55%) in r²SCAN+rVV10, 0.35 (39%) in optB88-vdW and 0.16 (18%) in RPBE. On average rev-vdW-DF2 put the 7 from the gas 0.56 eV (77%) too low, the 5 splittings on the surface 0.29 eV (31%) too low and the 3 recombinations 0.28 eV (22%) too high. In rev-vdW-DF2, 29 differences between them of over 0.2 eV (0.87 on average) were 58% off, and 86% had the right sign. So rev-vdW-DF2 missed our pass mark (0.2 eV and 25%, with differences under 50% off and 85% right in sign). RPBE met it. Trends between faces are barely tested. No measured case had a halogen, a precursor or a large ligand, or was on Mo or a silicide.", "In all 26 whole reactions that were checked against tabulated enthalpies (of metal halides, carbonyls and RuO₄), all four methods put the way from the gaseous precursor to the film too far uphill, by a mean 1.6 to 1.9 eV a molecule (47% to 57% of the mean size). Their spread doesn't show this error, and how it's shared among the steps is unknown.", "That check is of clean faces. Among spectators only two values were checked, water's binding among O on Ru and CO's barrier to burning among O on Rh (with 0.44 of a layer, against the measured 0.5), and the mean absolute error was 0.18 eV (20% of the mean size) in rev-vdW-DF2, 0.33 (37%) in r²SCAN+rVV10, 0.18 (21%) in optB88-vdW and 0.27 (30%) in RPBE. These are too few for a pass.", "A lower arrangement may exist. A fragment that is no step's reactant has seldom had such a start.", "Of 161 random states and tops on covered faces, a search twice as long from another seed found one lower by over 0.1 eV for 29 (18%), by 1.12 eV at most, and only a higher one for 25. It found one for 1 of the 2 that had none.", "In 14 random cases with no spin in the narrower cells, VASP's r²SCAN+rVV10 gave the saddles' heights over their two ends within 0.008 eV of this program's on average (1.0% of their mean size), and 0.04 eV at worst."], "outcome": "The top is a saddle that was converged on DFT's forces, with a negative curvature along its mode. DFT relaxations from its two sides gave the structures before and after it. Those could stop at 0.05 eV/Å, so either may be a shelf and no true minimum.", "top_above_the_reactants_eV": {"covered": {"rev-vdW-DF2": 0.97, "r²SCAN+rVV10": 1.01, "optB88-vdW": 1.12, "RPBE": 1.24, "range": "0.27 eV, 25% of their mean size (0.15 eV without RPBE)"}, "clean": {"rev-vdW-DF2": 0.35, "r²SCAN+rVV10": 0.32, "optB88-vdW": 0.52, "RPBE": 1.12}}, "top_above_the_free_molecule_eV": {"covered": {"rev-vdW-DF2": -0.53, "r²SCAN+rVV10": -0.89, "optB88-vdW": -0.54, "RPBE": 1.54, "range": "2.43 eV, 278% of their mean size (0.36 eV without RPBE)", "signs": "differ, but only by RPBE's"}, "clean": {"rev-vdW-DF2": -1.12, "r²SCAN+rVV10": -1.56, "optB88-vdW": -0.94, "RPBE": 1.6}}, "rise_of_the_top_from_the_clean_face_eV": {"rev-vdW-DF2": 0.59, "r²SCAN+rVV10": 0.68, "optB88-vdW": 0.4, "RPBE": -0.05, "range": "0.73 eV, 170% of their mean size (0.28 eV without RPBE)", "signs": "differ, but only by RPBE's"}, "rates": {"about": "By transition-state theory, at kT/h over the highest in free energy of the top and the two sides, with no tunnelling, diffusion or count of equivalent paths. Where two fragments meet, a constant is per site, and is to be multiplied by both coverages. The adsorbate's atoms vibrate harmonically on a rigid slab, with imaginary modes and those under 50 cm⁻¹ raised to that, which understates the entropy of what is loosely bound. They leave out the layer's own vibrations and the entropy of its arrangements. The products apart have no energy here, so no rise to them is counted.", "°C": [200, 300, 400], "forward": {"rev-vdW-DF2_zero_point_change_to_the_top_eV": -0.16, "rev-vdW-DF2_prefactor_over_the_top_at_300_°C_per_s": "2.3e+12", "log10_rate_constant_per_s": {"rev-vdW-DF2": [3.7, 5.3, 6.4], "r²SCAN+rVV10": [3.2, 4.9, 6.0], "optB88-vdW": [2.1, 4.0, 5.3], "RPBE": [0.9, 2.9, 4.4], "range": [2.8, 2.4, 2.0], "range_without_RPBE": [1.6, 1.3, 1.1]}}, "from_the_gas": {"about": "Of an ideal gas that is trapped at every collision, and then either leaves or takes this step, on 15 sites a nm². It assumes a free way to where the path begins, which may be a ready hole in the layer, so the real chance may be orders of magnitude lower.", "collisions_per_site_and_s_at_10_Pa": [4700.0, 4300.0, 4000.0], "log10_chance_per_collision_if_the_way_in_is_free": {"rev-vdW-DF2": [0.0, -0.1, -0.3], "r²SCAN+rVV10": [0.0, 0.0, 0.0], "optB88-vdW": [0.0, -0.1, -0.3], "RPBE": [-20.4, -17.6, -15.5], "range": [20.4, 17.6, 15.5], "range_without_RPBE": [0.0, 0.1, 0.3]}}}, "in_rev-vdW-DF2": {"apart": {"Ru(CH2CHCH2)2(cod)*": "C to 1 Ru (×2)"}, "along_the_path": {"before": {"eV_against_the_top_on_the_structures_mesh": -0.73, "parting_C13–H14_Å": 1.1, "bonded": "C to 1 Ru"}, "top": {"eV_against_the_top_on_the_structures_mesh": 0.0, "parting_C13–H14_Å": 1.66, "bonded": "C to 1 Ru (×2); C to 3 Ru; H to 1 Ru"}, "after": {"eV_against_the_top_on_the_structures_mesh": -0.57, "parting_C13–H14_Å": 2.9, "bonded": "C to 1 Ru (×2); C to 3 Ru; H to 3 Ru"}}, "at_the_top": {"bonds_to_the_slab_Å": {"C10–Ru(s)": [2.45], "C13–Ru(s)": [2.13, 2.48, 2.53], "H14–Ru(s)": [1.64], "C15–Ru(s)": [2.28]}, "own_bonds_Å": {"Ru1–C2": 2.22, "Ru1–C5": 2.19, "C2–C5": 1.42, "Ru1–C7": 2.26, "C5–C7": 1.41, "Ru1–C10": 2.24, "Ru1–C13": 2.29, "C10–C13": 1.45, "Ru1–C15": 2.36, "C13–C15": 1.46, "Ru1–C18": 2.21, "Ru1–C20": 2.2, "C18–C20": 1.41, "C20–C22": 1.51, "C22–C25": 1.54, "Ru1–C28": 2.25, "C25–C28": 1.52, "Ru1–C30": 2.23, "C28–C30": 1.41, "C30–C32": 1.51, "C18–C35": 1.52, "C32–C35": 1.54}, "bader_charge_e": 0.18, "bader_charges_e": {"Ru1": 0.75, "C2": -0.1, "C5": -0.07, "C7": -0.12, "C10": -0.21, "C13": -0.25, "C15": -0.26, "C18": -0.1, "C20": -0.09, "C22": 0.05, "C25": 0.05, "C28": -0.12, "C30": -0.08, "C32": 0.06, "C35": 0.05}, "work_function_eV": {"the_layer_alone": 6.06, "with_it": 4.5}, "wavenumbers_cm-1": "857i 33 46 54 82 91 104 147 170 197 202 203 228 244 259 278 279 295 314 320 332 346 364 383 388 397 436 446 476 504 515 548 567 685 686 770 777 779 787 802 825 829 831 861 865 869 881 899 905 915 918 925 941 965 975 984 994 997 1003 1008 1063 1082 1090 1149 1169 1181 1203 1207 1213 1217 1225 1241 1285 1290 1320 1322 1358 1365 1393 1397 1410 1428 1434 1444 1459 1467 1469 1478 1497 1951 2901 2904 2951 2959 2963 2968 2986 2993 3003 3014 3026 3030 3032 3034 3036 3042 3050 3116 3120 3126 3138", "to_the_nearest_spectators_Å": ["H16–O(l) 2.13", "H8–O(l) 2.35", "H12–O(l) 2.35"], "structure_Å": "Ru1 0.00 0.00 4.03; C2 -0.39 1.98 4.96; H3 -0.74 1.82 5.98; H4 0.40 2.73 4.85; C5 -1.26 1.78 3.86; H6 -1.08 2.34 2.93; C7 -2.15 0.69 3.83; H8 -2.69 0.46 2.91; H9 -2.65 0.34 4.73; C10 1.25 0.84 2.37; H11 2.22 0.42 2.62; H12 1.19 1.93 2.33; C13 0.21 0.04 1.75; H14 -1.23 0.85 1.56; C15 0.11 -1.37 2.11; H16 -0.85 -1.87 2.15; H17 0.99 -1.93 2.45; C18 -0.72 -0.73 5.99; H19 -1.64 -0.20 6.23; C20 -0.82 -1.77 5.03; H21 -1.81 -1.96 4.60; C22 0.13 -2.94 4.96; H23 -0.13 -3.67 5.76; H24 -0.04 -3.48 4.01; C25 1.61 -2.53 5.06; H26 1.97 -2.59 6.10; H27 2.22 -3.25 4.49; C28 1.88 -1.13 4.50; H29 2.52 -1.13 3.62; C30 1.86 0.06 5.25; H31 2.47 0.88 4.88; C32 1.56 0.12 6.73; H33 2.44 -0.21 7.30; H34 1.40 1.17 7.01; C35 0.32 -0.71 7.10; H36 0.60 -1.74 7.37; H37 -0.15 -0.28 8.01; Ru(s) 1.88 0.77 0.00; Ru(s) -0.75 0.77 0.00; Ru(s) 0.53 -1.55 -0.13; O(l) -2.20 -3.16 1.11; O(l) -3.57 -0.84 1.16; O(l) 1.83 3.87 1.16"}}, "notes": ["The two faces' tops are bound in unlike ways, so their difference includes a change of path.", "In RPBE the reactant lies above the free molecule at this structure, so barriers and rates from that state mean little there."], "doubts": ["The barrier to getting through the layer from the gas has no estimate here, and may be what limits this step.", "Some of these results are doubtful; see the notes after them."], "notes_on_the_results": {"doubts": ["On PET-MAD 13 of 112 starts of Ru(CH2CHCH2)2(cod)* on the clean face broke up, so it may split as it lands. Its state is only the lowest that stayed whole."]}, "run_times": ["a search for a fragment's layers with the learned potential PET-MAD (137 atoms): 3,325 s on 16 vCPUs (AMD EPYC).", "anneals by molecular dynamics, and relaxations with a learned potential, and not DFT (112 atoms): 113 s on one shared H100.", "relaxations with a learned potential, and not DFT (112 atoms): 1 s on one shared H100.", "rev-vdW-DF2 relaxation of a slab in our DFT code, 4 runs (112 atoms): 83 to 99 s each on 16 vCPUs (AMD EPYC).", "rev-vdW-DF2 single point on a slab in our DFT code, with a search for lower electronic states, 4 runs (112 to 149 atoms): 66 to 1,396 s each on 16 vCPUs (AMD EPYC).", "a search for a fragment's poses with the learned potential PET-MAD (137 atoms): 1,658 s on 16 vCPUs (Intel Xeon).", "a search for a step's saddles with the learned potential PET-MAD, 2 runs (137 to 149 atoms): 1,769 to 3,026 s each on 16 vCPUs (Intel Xeon).", "a search for a fragment's poses among spectators with the learned potential PET-MAD (149 atoms): 546 s on 16 vCPUs (Intel Xeon).", "rev-vdW-DF2 search for a saddle and its ends in our DFT code, with the learned potential PET-MAD choosing the steps (149 atoms): 5,597 s on 16 vCPUs (AMD EPYC).", "r²SCAN+rVV10 single point on a slab in our DFT code, with a search for lower electronic states, 2 runs (112 to 149 atoms): 411 to 790 s each on 16 vCPUs (AMD EPYC, Intel Xeon).", "optB88-vdW single point on a slab in our DFT code, with a search for lower electronic states, 2 runs (112 to 149 atoms): 93 to 501 s each on 16 vCPUs (AMD EPYC, Intel Xeon).", "RPBE single point on a slab in our DFT code, with a search for lower electronic states, 2 runs (112 to 149 atoms): 111 to 176 s each on 16 vCPUs (AMD EPYC, Intel Xeon).", "rev-vdW-DF2 force constants of an adsorbate by finite differences in our DFT code, 7 runs (149 atoms): 1,273 to 4,589 s each on 16 vCPUs (AMD EPYC, Intel Xeon)."]}